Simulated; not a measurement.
{"formula": "Pr2CoTiO6", "space_group": "P2_1/c", "property": "magnetic ground state among collinear orders", "method": {"name": "r²SCAN+U (U = 2.3 eV on Co and 1.4 eV on Ti)", "program": "our DFT code", "known_error": "On oxides and halides with a U in our tests, it told rightly whether a magnet has a net moment or is an antiferromagnet in 158 of 184, missed measured ordered moments by 0.3 μB on average, and gave an order to 10 of 11 that really have none. Its competing phases and elements may have used one too. Put on one zero, their energies agreed within 0.13 meV per atom in nine of ten, but about one magnetic run in fifty ended in another state."}, "notes": ["The moments are spins alone, and a site's is that within a sphere whose radius is about 0.4 of its atom's shortest bond.", "A label such as O1 counts that element's sites, in the structure's order.", "Pr is calculated as trivalent, with its 4f electrons held in the core, so their moment and levels are left out. Its PAW file is pslibrary's, regenerated with an added f projector that was set by agreement with VASP.", "Pr's filled 4f level can really lie above the anions' bands, and narrow the gap greatly.", "In our tests on oxides, the gap in r²SCAN with a U missed measured ones by 0.5 eV on average, and was about as often too wide as too narrow."], "caution": "Some of these results are doubtful; see the notes after them.", "structure": {"cell": {"a": 5.504, "b": 5.671, "c": 9.573, "beta": 125.03}, "sites": [["Pr", "4e", 0.2369, 0.0529, 0.7493], ["Co", "2a", 0, 0, 0], ["Ti", "2d", 0.5, 0, 0.5], ["O", "4e", 0.1707, 0.1983, 0.4555], ["O", "4e", 0.2554, 0.7163, 0.4516], ["O", "4e", 0.3459, 0.0251, 0.2583]], "relaxed_in": "r²SCAN+U (U = 2.3 eV on Co and 1.4 eV on Ti)", "starting_structure": "a calculated one from the Open Quantum Materials Database"}, "values": {"magnetic_order_without_4f_moments": "antiferromagnetic", "kind_of_order_is_decided_in_this_method": true, "net_moment_without_4f_moments_μB_per_formula_unit": 0.0, "site_moments_without_4f_moments_μB": {"Co": [2.6, -2.6], "O1": [0.03, -0.03], "O2": [0.03, -0.03]}, "list_of_orders": [{"order": "the ground state's order (spins opposed in all of the Co–Co pairs at 5.50 Å, half at 5.57 Å and none at 5.67 Å)", "energy_meV_per_magnetic_atom": -4.0}, {"order": "spins opposed in none of the Co–Co pairs at 5.50 Å, half at 5.57 Å and all at 5.67 Å", "energy_meV_per_magnetic_atom": -2.1}, {"order": "spins opposed in none of the Co–Co pairs at 5.50 Å, half at 5.57 Å and none at 5.67 Å", "energy_meV_per_magnetic_atom": -1.1}, {"order": "parallel spins", "energy_meV_per_magnetic_atom": 0}]}, "ground_state": {"method": "r²SCAN+U", "program": "our DFT code", "energy_above_hull_meV_per_atom": 0}, "notes_on_the_results": {"notes": ["By their coarse meshes of k-points, the list's energies can be several meV off.", "Spins are opposed in all of the Co–Co pairs at 5.50 Å and in half at 5.57 Å. The spins form alternating (1 0 −2) layers, 4.5 Å apart.", "This is the lowest state found from nine collinear starts. The list's distances and energies, per Co, are from rougher runs with fewer k-points, on the structure relaxed from parallel spins. With the full k-points, and relaxed only where that promised a gain, this state lies 4.0 meV per Co below parallel spins. Relaxing this order promised next to no gain, so its structure is the one to which the parallel start relaxed. The list leaves out further states, from +0.1 up.", "The electrons with a U may settle in several states, and this is the lowest that a search found in this cell."]}}